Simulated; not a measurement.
{"formula": "YHfAl4", "space_group": "F-43m", "property": "plasma frequency and Fermi velocity", "method": {"name": "r²SCAN", "program": "The DFT code and BoltzTraP2 26.3.1", "known_error": "In our tests on 28 metals, its plasma frequencies missed the measured ones by 13% in the median and were mostly too high, most of all in the magnets Fe and FeSn, at 1.7 and 2.6 times the measured."}, "notes": ["BoltzTraP2 interpolated the bands from 72 irreducible k-points. The sums over the Fermi surface are at 300 K, without spin–orbit coupling. The plasma frequency is Drude's, unscreened. All electrons are taken to have one mean free path λ, which isn't calculated. Correlations that make electrons heavier are left out."], "values": {"plasma_frequency_eV": 3.1, "rms_fermi_velocity_1e5_m_per_s": 5.1, "resistivity_times_mean_free_path_1e-16_ohm_m2": 26.3}, "structure": {"cell": {"a": 7.64}, "sites": [["Y", "4a", 0, 0, 0], ["Hf", "4c", 0.25, 0.25, 0.25], ["Al", "16e", 0.6246, 0.6246, 0.6246]], "relaxed_in": "r²SCAN", "starting_structure": "a calculated one from the Alexandria database"}, "ground_state": {"method": "r²SCAN", "program": "dft", "energy_above_hull_meV_per_atom": 43, "magnetic_order": "none"}, "notes_on_the_results": {"notes": ["On their own k-mesh, these sums have 0.26 states per eV and atom at the Fermi level."]}, "run_times": {"this_property": ["r²SCAN single point with band energies, 3 runs (6 atoms, 432 k-points): from 7 s (bands at 35 k-points) to 19 s (bands at 320 k-points) on 4 vCPUs (AMD EPYC), summing to 35 s.", "BoltzTraP2, band interpolation and Boltzmann transport, 2 runs (6 atoms): 5 s (4 bands, 35 irreducible k-points) and 5 s (5 bands, 72 irreducible k-points) on 4 vCPUs (AMD EPYC).", "Together these used 3.0 vCPU-minutes."]}}